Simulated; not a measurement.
{"reaction": "GePh4 → GePh3 + Ph", "what": "Loss of Ph from tetraphenylgermane as a radical, in the gas", "ligands": {"Ph": "phenyl"}, "about": "Each species is calculated as one uncharged molecule in vacuum, in its lowest form found, whatever its form in a real solid, liquid or vapour. Molecules are chosen to fill series, and some have never been made.", "series": ["Loss of Ph from MPh4 as a radical, in the gas", "Loss of X from GeX4 as a radical, in the gas", "Loss of Ph from GePhZ3 as a radical, in the gas"], "method": {"program": "The DFT code, in Gaussian basis sets, with all electrons and scalar relativity (X2C).", "structures": "Shapes, conformers and spins were searched with the learned potential OrbMol-v2. The lowest few of each spin were then relaxed in PBE0-D3(BJ), which also gave the harmonic vibrations. That used x2c-TZVPPall on C and H, and the energies' basis on other atoms.", "energies": "Single points on those structures, each with a search for lower electronic states, in x2c-TZVPPall (quadruple zeta from K on) with added diffuse functions, and with no counterpoise correction. Open shells are unrestricted, and so is a singlet where that lowers it. Each species has the spin that is lowest in ωB97M-V, which is the main method. ωB97M(2) is a double hybrid.", "thermal_terms": "An ideal gas at 1 bar, of rigid rotors with PBE0-D3(BJ)'s unscaled harmonic vibrations. The entropy of modes under about 100 cm⁻¹ is damped by Grimme's formula. Only one conformer counts, so entropies and free energies of floppy molecules are rough. All the methods share these terms, and the spin–orbit shift.", "charges_and_bond_orders": "Intrinsic charges and spin populations come from the DFT code's own form of intrinsic atomic orbitals, and bond orders are Wiberg–Mayer indices in similar orbitals.", "spin_orbit_coupling": "Only degenerate radicals' first-order lowering is counted, from their PBE0 orbitals, or for a free atom from the DFT code's built-in PBE atom."}, "check_against_measurements": "This reaction counts as unchecked, as the check had too few cases like it. On 36 measured main-group bond enthalpies (nearly all to H, halogens or alkyls, and none of them to Ga or In), ωB97M-V is off by a mean of 10 kJ/mol (3.1%), and passes the marks that were set beforehand.", "check_of_the_search": "Of 139 random reactions that were searched again, with 2.5 times the effort and other random starts, 0 of 263 species and 2 of 32 saddles came out over 4 kJ/mol lower. The largest fall in a barrier was 41 kJ/mol (13%). The reaction enthalpies moved by a mean of 0.1 kJ/mol (0.04%). That leaves out 1 whose repeat hadn't ended.", "products_less_reactants": {"enthalpy_at_298_K_kJ_per_mol": {"ωB97M-V": 378.8, "PBE0-D3(BJ)": 363.3, "r²SCAN-D4": 340.1, "ωB97M(2)": 387.3}, "agreement": "The 4 values agree on its sign. They span 47 kJ/mol, or 12% of ωB97M-V's.", "its_parts_kJ_per_mol": {"ωB97M-V electronic energy": 389.3, "spin–orbit shift": 0.0, "PBE0-D3(BJ) zero-point energy": -10.4, "heating to 298 K": -0.1}, "PBE0-D3(BJ)_entropy_at_298_K_J_per_mol_K": 201, "ωB97M-V_Gibbs_energy_at_1_bar_kJ_per_mol": {"298 K": 319, "500 K": 275, "700 K": 232}, "D3(BJ)_dispersion's_part_of_PBE0's_value_kJ_per_mol": 26.3}, "the_broken_bond_in_PBE0-D3(BJ)": {"ligand": "Ph", "distances_Å": {"Ge–C": 1.944}, "bond_order": 0.88, "relaxed_force_constant_N_per_m": 267, "ligand's_intrinsic_charge_e": -0.23, "ligand's_Bader_charge_e": -0.41, "electronic_energy_to_part_the_unrelaxed_fragments_kJ_per_mol": 392, "their_relaxation_afterwards_kJ_per_mol": {"the rest": -7, "the ligand": -11}}, "ceilings_on_the_rate": {"method": "A rough ceiling, as no path was searched: the equilibrium constant, times the rate at which the two products would rejoin if every collision of hard spheres 5 Å across did so, and at most kT/h. A barrier to rejoining, a change of spin or the need to line up makes the real rate lower, perhaps by powers of ten. It's the forward rate alone, in the high-pressure limit, so a small molecule at a reactor's pressure can be far slower, and a surface far faster. The rates aren't checked against measurements, and an error of 10 kJ/mol changes one 8-fold at 300 °C. The methods share their entropies, whose error can be tenfold too, and isn't in the spread.", "200 °C": {"log10_of_the_rate_per_s": {"ωB97M-V": -21.4, "PBE0-D3(BJ)": -19.6, "r²SCAN-D4": -17.1, "ωB97M(2)": -22.3}, "spread_across_methods_in_powers_of_ten": 5.2, "in_ωB97M-V": {"set_by": "the products' parting", "ΔH_kJ_per_mol": 377, "log10_of_the_prefactor_of_exp(−ΔH/RT)_per_s": 20.3}}, "300 °C": {"log10_of_the_rate_per_s": {"ωB97M-V": -14.0, "PBE0-D3(BJ)": -12.6, "r²SCAN-D4": -10.5, "ωB97M(2)": -14.8}, "spread_across_methods_in_powers_of_ten": 4.3, "in_ωB97M-V": {"set_by": "the products' parting", "ΔH_kJ_per_mol": 376, "log10_of_the_prefactor_of_exp(−ΔH/RT)_per_s": 20.2}}, "400 °C": {"log10_of_the_rate_per_s": {"ωB97M-V": -8.9, "PBE0-D3(BJ)": -7.7, "r²SCAN-D4": -5.9, "ωB97M(2)": -9.5}, "spread_across_methods_in_powers_of_ten": 3.7, "in_ωB97M-V": {"set_by": "the products' parting", "ΔH_kJ_per_mol": 375, "log10_of_the_prefactor_of_exp(−ΔH/RT)_per_s": 20.2}}}, "species": [{"species": "GePh4", "name": "tetraphenylgermane", "formula": "C24H20Ge", "spin": "singlet", "starts_relaxed": {"by the learned potential": 32, "by DFT, until clearly higher": 1}, "in_PBE0-D3(BJ)": {"bonds_to_the_centre": [{"ligand": "Ph", "count": 4, "distances_Å": {"Ge–C": 1.944}, "bond_order": 0.88, "relaxed_force_constant_N_per_m": 267, "ligand's_intrinsic_charge_e": -0.23}], "angles_degrees": {"C–Ge–C": [108, 110]}, "centre's_charge_e": {"intrinsic": 0.92, "Bader": 1.63}, "dipole_moment_D": 0.01, "highest_filled_level_eV": -7.12, "orbital_gap_eV": 6.39, "zero_point_energy_kJ_per_mol": 956.9, "entropy_at_298_K_J_per_mol_K": 628, "strongest_harmonic_infrared_bands_[cm⁻¹,km/mol]": [[476, 74], [723, 148], [1125, 86], [3198, 86], [3210, 98]], "atoms_Å": "Ge 0.000 0.000 0.000; C 1.699 0.489 -2.306; C 2.702 1.114 -3.032; C 3.460 2.117 -2.446; C 3.214 2.490 -1.133; C 2.209 1.863 -0.410; C 1.437 0.858 -0.988; H 1.122 -0.304 -2.770; H 2.895 0.815 -4.056; H 4.246 2.605 -3.011; H 3.808 3.268 -0.669; H 2.030 2.155 0.619; C -2.815 0.638 0.345; C -4.047 1.170 -0.008; C -4.186 1.862 -1.201; C -3.092 2.023 -2.038; C -1.861 1.489 -1.683; C -1.709 0.787 -0.490; H -2.713 0.111 1.288; H -4.898 1.047 0.652; H -5.147 2.281 -1.477; H -3.195 2.569 -2.968; H -1.009 1.629 -2.339; C 0.834 -0.743 2.695; C 1.041 -0.544 4.053; C 0.675 0.657 4.642; C 0.098 1.656 3.872; C -0.108 1.453 2.515; C 0.260 0.253 1.910; H 1.115 -1.690 2.246; H 1.485 -1.329 4.653; H 0.835 0.813 5.702; H -0.195 2.594 4.329; H -0.573 2.236 1.924; C 1.223 -2.579 -0.554; C 1.245 -3.938 -0.833; C 0.054 -4.631 -0.997; C -1.155 -3.961 -0.884; C -1.173 -2.602 -0.604; C 0.014 -1.895 -0.432; H 2.160 -2.044 -0.441; H 2.192 -4.455 -0.927; H 0.070 -5.691 -1.218; H -2.087 -4.498 -1.019; H -2.124 -2.086 -0.527"}}, {"species": "GePh3", "name": "triphenylgermanium", "formula": "C18H15Ge", "spin": "doublet", "⟨S²⟩_in_ωB97M-V": 0.755, "starts_relaxed": {"by the learned potential": 32, "by DFT, until clearly higher": 1}, "in_PBE0-D3(BJ)": {"bonds_to_the_centre": [{"ligand": "Ph", "count": 3, "distances_Å": {"Ge–C": 1.941}, "bond_order": 0.93, "relaxed_force_constant_N_per_m": 248, "ligand's_intrinsic_charge_e": -0.21}], "angles_degrees": {"C–Ge–C": [112]}, "centre's_charge_e": {"intrinsic": 0.65, "Bader": 1.17}, "centre's_intrinsic_spin_population": 0.78, "dipole_moment_D": 0.75, "highest_filled_level_eV": -5.13, "orbital_gap_eV": 2.72, "zero_point_energy_kJ_per_mol": 715.9, "entropy_at_298_K_J_per_mol_K": 542, "strongest_harmonic_infrared_bands_[cm⁻¹,km/mol]": [[334, 53], [719, 104], [756, 82], [3199, 64], [3211, 73]], "atoms_Å": "Ge 0.000 0.000 0.000; C 1.705 0.600 2.275; C 2.299 1.403 3.235; C 2.014 2.761 3.278; C 1.136 3.310 2.356; C 0.545 2.507 1.392; C 0.826 1.141 1.335; H 1.928 -0.462 2.258; H 2.982 0.969 3.955; H 2.476 3.390 4.030; H 0.912 4.371 2.383; H -0.133 2.949 0.670; C 0.936 -1.830 -2.053; C 1.875 -2.483 -2.835; C 3.227 -2.222 -2.661; C 3.634 -1.303 -1.705; C 2.693 -0.645 -0.926; C 1.331 -0.896 -1.092; H -0.117 -2.050 -2.191; H 1.552 -3.202 -3.578; H 3.962 -2.735 -3.269; H 4.688 -1.094 -1.567; H 3.023 0.078 -0.188; C -2.360 1.623 -0.494; C -3.276 2.324 -1.261; C -3.126 2.386 -2.639; C -2.054 1.746 -3.244; C -1.135 1.048 -2.476; C -1.272 0.982 -1.089; H -2.494 1.574 0.582; H -4.112 2.821 -0.783; H -3.844 2.930 -3.241; H -1.930 1.794 -4.320; H -0.296 0.560 -2.959"}}, {"species": "Ph", "name": "phenyl radical", "formula": "C6H5", "smiles": "[c]1ccccc1", "spin": "doublet", "⟨S²⟩_in_ωB97M-V": 0.759}], "run_times": ["search over shapes, conformers and spins, with the learned potential OrbMol-v2, 3 runs (11 to 45 atoms): 17 to 489 s each on 4 vCPUs (AMD EPYC).", "PBE0-D3(BJ) relaxations and vibrations, in the DFT code (45 atoms): 499 s on 32 vCPUs (AMD EPYC).", "single points in four functionals, with PBE0's charges and bond orders, in the DFT code (45 atoms): 313 s on 32 vCPUs (AMD EPYC).", "PBE0-D3(BJ) relaxations and vibrations, in the DFT code (34 atoms): 726 s on 16 vCPUs (AMD EPYC).", "single points in four functionals, with PBE0's charges and bond orders, in the DFT code (34 atoms): 320 s on 16 vCPUs (AMD EPYC).", "PBE0-D3(BJ) relaxations and vibrations, in the DFT code (11 atoms): 28 s on 4 vCPUs (AMD EPYC).", "single points in four functionals, with PBE0's charges and bond orders, in the DFT code (11 atoms): 41 s on 4 vCPUs (AMD EPYC).", "PBE0-D3(BJ) single points of the two unrelaxed fragments, in the DFT code (34 atoms): 21 s on 16 vCPUs (AMD EPYC)."]}